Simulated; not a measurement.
{"formula": "BiTeSe3", "space_group": "P2_1/m", "property": "lattice thermal conductivity", "of": {"temperature_K": 300}, "method": {"name": "harmonic phonons by finite displacements in r²SCAN+rVV10", "program": "Our DFT code for the forces and phonopy 4.13 for the interpolation, with our own scripts for the force constants and sums", "known_error": "In our tests of r²SCAN, 11 of 136 crystals with a measured structure had an imaginary mode, and in 7 crystals whose lowest mode was at 20i to 73i cm⁻¹, VASP's lay within 9 cm⁻¹ of it."}, "notes": ["The electrons are smeared by 0.15 eV, which weakens any anomaly that comes from the Fermi surface.", "In a metal an imaginary mode can depend on the functional: in our test on a compound without moments, one of about 70i cm⁻¹ in r²SCAN was a real 75 in PBEsol.", "The k-points can move a metal's low modes far: in our tests a denser mesh raised one by half in one metal, and made a large imaginary one real in another.", "Wavevectors q are in the reciprocal axes of the conventional cell.", "The vibrations are calculated without spin–orbit coupling, which can shift them with such heavy atoms."], "caution": "Some of these results are doubtful; see the notes after them.", "values": {"conductivity_W_per_m_K": null}, "structure": {"cell": {"a": 6.873, "b": 4.35, "c": 10.546, "beta": 99.24}, "sites": [["Bi", "2e", 0.2367, 0.25, 0.488], ["Te", "2e", 0.3842, 0.25, 0.8508], ["Se", "2e", 0.5661, 0.25, 0.3326], ["Se", "2e", 0.7227, 0.25, 0.9726], ["Se", "2e", 0.951, 0.25, 0.6608]], "relaxed_in": "r²SCAN+rVV10", "starting_structure": "a calculated one from the Alexandria database"}, "ground_state": {"method": "r²SCAN+rVV10", "program": "our DFT code", "energy_above_hull_meV_per_atom": 127, "magnetic_order": "none"}, "notes_on_the_results": {"notes": ["No conductivity was calculated, since the Boltzmann equation needs every phonon to be real.", "The imaginary modes weren't calculated again with more k-points, although too few can make one where the bands are steep.", "There are imaginary modes at 8 of the 8 wavevectors that were calculated. The lowest calculated mode is 80i cm⁻¹ at q = (0, 1/2, 1/2). It has 90% of its kinetic energy on Se. Se moves furthest. So the crystal, as calculated, would distort at 0 K, unless zero-point motion prevents it. Heat can make such a structure stable, which harmonic phonons can't show."]}, "run_times": {"this_property": ["Our DFT code, r²SCAN+rVV10 single point, 83 runs: from 12 s (10 atoms, 240 k-points) to 89 s (20 atoms, 120 k-points) on 16 vCPUs, summing to 73 min.", "phonopy, phonon spectrum and thermal properties from given force constants (10 atoms): 2 s on 4 vCPUs (Intel Xeon).", "phonopy, phonon density of states from given force constants (10 atoms): 2 s on 4 vCPUs (Intel Xeon).", "Together these used 19 vCPU-hours."]}}